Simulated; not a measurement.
{"formula": "SrBi6O4(PO4)4", "space_group": "P-1", "property": "point defect", "of": {"defect": "Bi on Sr's site"}, "method": {"name": "r²SCAN supercell at one k-point, searched from several starting structures in PBEsol, corrected for its size, and set against HSE06's band edges", "program": "VASP 6.6.1, with our DFT code for the band edges and the permittivity, and pydefect 0.10.1 for the correction", "known_error": "This sort of defect wasn't checked systematically, but donors' levels deeper than 0.1 eV were 0.4 eV from measured ones on average, and anion vacancies' 0.6 eV; formation energies were 0.5 eV off for Schottky and Frenkel pairs, nearly all in halides, and a like calculation of neutral oxygen vacancies was 0.8 eV off."}, "notes": ["Charges from +3 to −1 were calculated, in a supercell of 93 atoms whose images lie 10.1 Å apart. There, at one mean-value k-point, away from Γ, VASP relaxed 18 defect structures with PBEsol, and then, with r²SCAN, the best at each charge that the defect held. A relaxation stops, often at its first step in the second functional, once it is predicted to gain under 4 meV more in the first or 8 meV in the second, and that gain is counted. One that runs out of steps may have up to 50 meV left. The size correction (after Kumagai and Oba) uses a static permittivity of 17 to 58 by axis.", "The remaining notes are on the crystal's structure and ground state.", "With spin–orbit coupling a gap in r²SCAN is usually too narrow, so it needn't be nearer the real one than the gap without."], "caution": "Some of these results are doubtful; see the notes after them.", "values": {"host_band_gap_eV": 4.93, "stable_charges": [1, 0, -1], "transition_levels": [{"charges": "+1/0", "above_valence_band_eV": 3.79, "below_conduction_band_eV": 1.15, "kind": "electron localised at the defect"}, {"charges": "0/-1", "above_valence_band_eV": null, "below_conduction_band_eV": null}], "formation_energy_with_fermi_level_at_valence_band_top_eV": {"+1": -3.58, "0": 0.21, "-1": 4.46}, "formation_energy_with_fermi_level_in_mid_gap_eV": -1.11, "growth_for_these_energies": {"favours_the_defect": "most", "chemical_potentials_from_elements_at_0_K_eV": {"Bi": 0.0, "Sr": -6.31}, "in_equilibrium_with": ["elemental Bi", "solid Bi₃O₃(PO₄) (structure by analogy)", "solid BiPO₄ from the Materials Project"]}, "opposite_growth": {"chemical_potentials_from_elements_at_0_K_eV": {"Bi": -1.58, "Sr": -6.17}, "in_equilibrium_with": ["O₂ gas at 1000 K and 1 bar", "solid Sr₃(PO₄)₂ from the Materials Project", "solid Bi₂₄O₃₃(PO₄)₂ (structure by analogy)"], "adds_to_formation_energy_eV": 1.72}, "unpaired_electrons": {"+1": 0, "0": 1, "-1": 0}, "capture_of_a_carrier": {"charge_before": 0, "captures": "hole", "zero_phonon_line_eV": 3.79, "relaxation_energy_eV": 1.44, "mean_phonon_energy_meV": 40, "huang_rhys_factor": 35.8, "classical_barrier_to_nonradiative_capture_eV": 0.95, "emission_peak_if_radiative_eV": 2.34, "emission_width_at_300_K_eV": 0.7}}, "structure": {"cell": {"a": 6.979, "b": 7.625, "c": 9.215, "alpha": 107.25, "beta": 93.22, "gamma": 112.18}, "sites": [["Sr", "1a", 0, 0, 0], ["Bi", "2i", 0.1941, 0.6954, 0.6731], ["Bi", "2i", 0.3322, 0.1262, 0.5102], ["Bi", "2i", 0.4352, 0.7892, 0.0837], ["P", "2i", 0.0475, 0.2684, 0.7581], ["P", "2i", 0.3456, 0.3982, 0.2576], ["O", "2i", 0.0477, 0.7891, 0.4142], ["O", "2i", 0.1228, 0.8269, 0.1556], ["O", "2i", 0.1288, 0.261, 0.2782], ["O", "2i", 0.1493, 0.5005, 0.8333], ["O", "2i", 0.2123, 0.1779, 0.76], ["O", "2i", 0.3226, 0.9057, 0.9011], ["O", "2i", 0.353, 0.3261, 0.0844], ["O", "2i", 0.3737, 0.6196, 0.314], ["O", "2i", 0.4449, 0.9702, 0.6343], ["O", "2i", 0.4805, 0.6218, 0.6457]], "relaxed_in": "r²SCAN", "starting_structure": "a measured one from the Crystallography Open Database"}, "ground_state": {"method": "r²SCAN", "program": "our DFT code", "energy_above_hull_meV_per_atom": 0, "magnetic_order": "none"}, "notes_on_the_results": {"notes": ["Aligned by the mean electrostatic potential, HSE06's valence-band top lies 0.61 eV below r²SCAN's, and its conduction-band bottom 0.21 eV above r²SCAN's, whose gap is 4.11 eV with the supercell's settings. These values leave out spin–orbit coupling, which narrows the ground state's gap by 0.55 eV. Unless it is said below, a deep level stays put while those edges move, so its depth changes by that edge's shift.", "At the level (+1/0) the electron is localised on a single Bi (one with 7 O neighbours). Its energy is taken from the orbital that it fills, in the distorted cell with that orbital empty, since r²SCAN would spread it out, and moves with the conduction-band bottom from r²SCAN to HSE06. The level (0/−1) isn't settled, since if the localised electron comes out too deep, it comes out too near the conduction band. The crossing (+1/−1) doesn't depend on that, and lies 4.02 eV above the valence-band top.", "At a charge of +1, it has 8 O at 2.38 to 2.88 Å, where Sr had 8 O at 2.52 to 2.74 Å. At a charge of −1, it has 7 O at 2.15 to 2.77 Å, where Sr had 8 O at 2.52 to 2.74 Å (of which 1 O is now 3.00 Å away). At a charge of 0 the defect has the localised electron. 68% of its orbital is on one Bi. The Bi's 7 bonds to O, of 2.38 to 2.58 Å, change by between −0.18 and +0.57 Å. The Bi moves 0.20 Å relative to those neighbours.", "At a charge of 0 the defect can capture a hole from the valence-band top, which frees 3.79 eV. The atoms then move, by 5.5 amu^½ Å in mass-weighted distance, and give 1.44 eV to phonons, so the emission peaks at 2.34 eV. Of that relaxation, 0.36 eV is the correction for the cell's size, mostly for the ions' polarisation beyond it. The motion and its forces are only those within the cell. By the forces that set off that motion, the phonons' mean energy is 40 meV, and so the Huang–Rhys factor is 36. That makes the band 0.57 eV wide at half its height in the cold, and 0.70 eV at 300 K. The two states' parabolas cross 0.95 eV up, which is the classical barrier to capture without light. Any error in HSE06's gap passes into these energies. Stiff modes rule the phonons' mean energy, so the Huang–Rhys factor is a lower bound. The hole is taken from its band's edge, though by this method it first traps itself in this crystal, by 0.52 eV, which would lower the zero-phonon line by as much. In our tests in GaN, this method's emission peaks were 0.15 to 0.9 eV too low.", "By this method an electron also traps itself in the perfect crystal, by 0.78 eV, so no more than the rest of its depth binds it to the defect.", "These numbers aren't settled, and are only for information. Counted from the valence-band top, the runs put the level (0/−1) at 4.24 eV.", "O₂ is taken as no richer than at 1000 K and 1 bar, and all else is at 0 K. With the Fermi level less than 3.58 eV above the valence-band top, or less than 0.48 eV below the conduction-band bottom, its energy is below zero, so it would form until it had pushed the Fermi level back.", "The charge 0 is stable by only 0.23 eV, which is within this method's error, so it may not be stable at all. Only the nearest neighbours are listed, so longer bonds may be left out. In such a compound of Bi, HSE06's gap may be too wide as well as too narrow, and the levels' depths err with it. The edges' error also passes into the formation energies of charged states, and of those with a shallow or localised carrier.", "The remaining notes are on the crystal's structure and ground state.", "Without spin–orbit coupling, a wide gap in r²SCAN of an oxide of Bi is typically within about 10% of the measured edge of absorption."]}, "run_times": {"this_property": ["Our DFT code, r²SCAN single point (31 atoms, 24 k-points): 7 s on 16 vCPUs (AMD EPYC).", "Our DFT code, HSE06 single point with band energies (31 atoms, 18 k-points, bands at 4 k-points): 3.6 min on 16 vCPUs (AMD EPYC).", "Our DFT code, r²SCAN single point with band energies (31 atoms, 60 k-points, bands at 4 k-points): 19 s on 16 vCPUs (AMD EPYC).", "Our DFT code, r²SCAN DFPT Γ-point phonons, permittivity and Born charges with their ground state (31 atoms, 24 k-points, further k-points of its own for the field's response): 2.0 min on 16 vCPUs (AMD EPYC).", "pydefect, finite-size charge corrections, 26 runs: 2 to 5 s each on 4 vCPUs (AMD EPYC), summing to 72 s.", "Its runs, timed or not, include those on the perfect crystal, and any on an element, but not those behind its hull of competing phases."]}}